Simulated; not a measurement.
{"formula": "Gd2GeCl2", "space_group": "P-3m1", "property": "magnetic ground state among collinear orders", "method": {"name": "r²SCAN+rVV10", "program": "dft", "known_error": "On compounds whose moments are Gd's in our tests, it told rightly whether a magnet has a net moment or is an antiferromagnet in 74 of 88, and gave a net moment to 14 of the 68 antiferromagnets. Its competing phases and elements may have used any of our builds. Put on one zero, their energies agreed within 0.13 meV per atom in nine of ten, but about one magnetic run in fifty ended in another state."}, "notes": ["The moments are spins alone, and a site's is that within a sphere whose radius is about 0.4 of its atom's shortest bond."], "caution": "Some of these results are doubtful; see the notes after them.", "values": {"magnetic_order": "antiferromagnetic", "kind_of_order_is_decided_in_this_method": true, "net_moment_μB_per_formula_unit": 0.0, "site_moments_μB": {"Gd": [7.03, -7.03]}, "list_of_orders": [{"order": "the ground state's order (spins opposed in 1/3 of the Gd–Gd pairs at 4.04 Å and 1/3 at 6.30 Å)", "energy_meV_per_magnetic_atom": -14.4}, {"order": "spins opposed in 1/3 of the Gd–Gd pairs at 4.04 Å and 2/3 at 6.30 Å", "energy_meV_per_magnetic_atom": -14.1}, {"order": "spins opposed in all of the Gd–Gd pairs at 4.04 Å and all at 6.30 Å", "energy_meV_per_magnetic_atom": -13.4}, {"order": "spins opposed in all of the Gd–Gd pairs at 4.04 Å and none at 6.30 Å", "energy_meV_per_magnetic_atom": -13.4}, {"order": "parallel spins", "energy_meV_per_magnetic_atom": 0}]}, "structure": {"cell": {"a": 4.123, "c": 9.106}, "sites": [["Gd", "2d", "1/3", "2/3", 0.1794], ["Ge", "1a", 0, 0, 0], ["Cl", "2d", "1/3", "2/3", 0.6513]], "relaxed_in": "r²SCAN+rVV10", "starting_structure": "a calculated one, made by putting other elements into a structure from the Materials Project or the Crystallography Open Database and relaxing it with the learned potential PET-OMat"}, "ground_state": {"method": "r²SCAN+rVV10", "program": "dft", "energy_above_hull_meV_per_atom": 0}, "notes_on_the_results": {"notes": ["By their coarse meshes of k-points, the list's energies can be several meV off.", "Spins are opposed in 1/3 of the Gd–Gd pairs at 4.04 Å and in 2/3 at 4.12 Å. The spins form (100) layers 1.2 to 2.4 Å apart, two up and two down.", "This is the lowest state found from 13 collinear starts. The list's distances and energies, per Gd, are from rougher runs with fewer k-points, on the structure relaxed from parallel spins. With the two compared states relaxed and with the full k-points, this state lies 14.2 meV per Gd below parallel spins. The list leaves out further states, from −6.8 up.", "In r²SCAN+rVV10, a gap as narrow as this crystal's is often half the real one, or less."]}}